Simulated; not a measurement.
{"formula": "NaBa4Sb3O12", "space_group": "Im-3m", "property": "point defect", "of": {"defect": "interstitial H"}, "method": {"name": "r²SCAN supercell at one k-point, searched from several starting structures in PBEsol, corrected for its size, and set against HSE06's band edges", "program": "VASP 6.6.1, with our DFT code for the band edges and the permittivity, and pydefect 0.10.1 for the correction"}, "notes": ["Charges from +1 to −1 were calculated, in a supercell of 80 atoms whose images lie 11.7 Å apart. There, at one mean-value k-point, away from Γ, VASP relaxed twelve defect structures with PBEsol, and then, with r²SCAN, the best at each charge that the defect held. A relaxation stops, often at its first step in the second functional, once it is predicted to gain under 4 meV more in the first or 8 meV in the second, and that gain is counted. One that runs out of steps may have up to 50 meV left. The size correction (after Kumagai and Oba) uses a static permittivity of 23.", "Only its likeliest places were calculated, so a lower one may have been missed. Only the nearest neighbours are listed, so longer bonds may be left out. HSE06 often makes so wide a gap too narrow, by a few tenths of an eV or, in the widest, by over 2 eV, so levels may lie further from one edge or both than is given, and one just inside the true gap may be missed. The edges' error also passes into the formation energies of charged states, and of those with a shallow or localised carrier.", "The remaining notes are on the crystal's structure and ground state.", "The gap in r²SCAN is typically 20 to 30% too narrow, by our tests."], "caution": "Some of these results are doubtful; see the notes after them.", "structure": {"cell": {"a": 8.3}, "sites": [["Na", "2a", 0, 0, 0], ["Ba", "8c", 0.25, 0.25, 0.25], ["Sb", "6b", 0, 0.5, 0.5], ["O", "12d", 0.25, 0, 0.5], ["O", "12e", 0.2724, 0, 0]], "relaxed_in": "r²SCAN", "starting_structure": "a measured one from the Crystallography Open Database"}, "values": {"host_band_gap_eV": 3.58, "stable_charges": null, "transition_levels": [{"charges": "+1/0", "above_valence_band_eV": null, "below_conduction_band_eV": null}, {"charges": "0/-1", "above_valence_band_eV": null, "below_conduction_band_eV": null}], "formation_energy_with_fermi_level_at_valence_band_top_eV": {"+1": -1.76, "0": null, "-1": 5.14}, "formation_energy_with_fermi_level_in_mid_gap_eV": 0.03, "growth_for_these_energies": {"favours_the_defect": "most", "chemical_potentials_from_elements_at_0_K_eV": {"H": -0.71}, "in_equilibrium_with": ["H₂ gas at 1000 K and 1 bar"]}, "unpaired_electrons": {"+1": 0, "0": 1, "-1": 0}}, "ground_state": {"method": "r²SCAN", "program": "our DFT code", "energy_above_hull_meV_per_atom": 0, "magnetic_order": "none"}, "notes_on_the_results": {"notes": ["Aligned by the mean electrostatic potential, HSE06's valence-band top lies 0.83 eV below r²SCAN's, and its conduction-band bottom 0.29 eV above r²SCAN's, whose gap is 2.46 eV with the supercell's settings. These values leave out spin–orbit coupling, which hardly changes the ground state's gap. Unless it is said below, a deep level stays put while those edges move, so its depth changes by that edge's shift.", "At a charge of +1, it has 1 O at 0.98 Å. At a charge of −1, it has 1 O at 1.00 Å. At a charge of 0 the defect has the localised electron. 27% of its orbital is on one Sb, with 20% in all on two O nearby. The Sb's 6 bonds to O, of 1.89 to 2.04 Å, lengthen by between 0.04 and 0.14 Å.", "The following capture's numbers are only for information, and aren't settled, since the energy of one of its two charges isn't. At a charge of 0 the defect can capture a hole from the valence-band top, which frees 3.37 eV. The atoms then move, by 1.5 amu^½ Å in mass-weighted distance, and give 1.00 eV to phonons, so the emission peaks at 2.37 eV. Of that relaxation, 0.33 eV is the correction for the cell's size, mostly for the ions' polarisation beyond it. The motion and its forces are only those within the cell. By the forces that set off that motion, the phonons' mean energy is 74 meV, and so the Huang–Rhys factor is 13. That makes the band 0.64 eV wide at half its height in the cold, and 0.68 eV at 300 K. The two states' parabolas cross 1.4 eV up, which is the classical barrier to capture without light. Any error in HSE06's gap passes into these energies.", "At a charge of 0 the electron is loosely trapped. In our tests such ones came out up to 1.1 eV deeper than in HSE06, so that charge's energy and levels aren't settled. H is bonded at −1 as it is at +1, so it isn't a hydride there, and the two electrons are on the host.", "These numbers aren't settled, and are only for information. The charges that came out stable are +1, 0 and −1. With the Fermi level at the valence-band top, the formation energy came out at 1.61 eV at a charge of 0. A localised carrier's energy is from an orbital of the distorted cell without it, and moves with its band edge from r²SCAN to HSE06. Counted from the valence-band top, the runs put the level (+1/0) at 3.37 eV and the level (0/−1) at 3.54 eV.", "H₂ is taken as no richer than at 1000 K and 1 bar, and all else is at 0 K. Steam and hydrogen's other gaseous compounds are counted only as solids at 0 K, so in a crystal that hydrogen reduces easily the true formation energy is higher. With the Fermi level less than 1.76 eV above the valence-band top its energy is below zero, so it would form until it had pushed the Fermi level back."], "on_the_method": {"known_error": "This sort of defect wasn't checked systematically, but donors' levels deeper than 0.1 eV were 0.4 eV from measured ones on average, and anion vacancies' 0.6 eV; formation energies were 0.5 eV off for Schottky and Frenkel pairs, nearly all in halides, and a like calculation of neutral oxygen vacancies was 0.8 eV off."}}, "run_times": {"this_property": ["Our DFT code, r²SCAN single point (20 atoms, 32 k-points): 13 s on 4 vCPUs (Intel Xeon).", "Our DFT code, HSE06 single point (20 atoms, 32 k-points): 36 s on 16 vCPUs (Intel Xeon).", "Our DFT code, r²SCAN single point with band energies (20 atoms, 4×4×4 k-mesh, bands at 4 k-points): 13 s on 4 vCPUs (Intel Xeon).", "Our DFT code, r²SCAN DFPT Γ-point phonons, permittivity and Born charges with their ground state (20 atoms, 4×4×4 k-mesh, further k-points of its own for the field's response): 60 s on 16 vCPUs (Intel Xeon).", "pydefect, finite-size charge corrections, 16 runs: 1 to 3 s each on 4 vCPUs, summing to 33 s.", "Its runs, timed or not, include those on the perfect crystal, and any on an element, but not those behind its hull of competing phases."]}}